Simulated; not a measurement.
{"formula": "Zr8Co2Pt", "space_group": "C2/m", "property": "magnetic ground state among collinear orders", "method": {"name": "r²SCAN", "program": "dft", "known_error": "On metals of V to Ni other than oxides and halides in our tests, it told rightly whether a magnet has a net moment or is an antiferromagnet in 82 of 96, made strong magnets' net moments 14% too large on average, and gave moments to 13 of 22 that have no magnetic order. Its competing phases and elements may have used any of our builds. Put on one zero, their energies agreed within 0.13 meV per atom in nine of ten, but about one magnetic run in fifty ended in another state."}, "notes": ["The values leave out spin–orbit coupling.", "r²SCAN puts the magnetic metals Cr, Fe and Co too low in energy beside many of their compounds, so one that has been made can seem unstable, most of all where that element is among its competing phases."], "values": {"magnetic_order": "none", "kind_of_order_is_decided_in_this_method": true, "net_moment_μB_per_formula_unit": 0.0}, "structure": {"cell": {"a": 16.799, "b": 4.637, "c": 6.042, "beta": 110.3}, "sites": [["Zr", "4i", 0.0936, 0, 0.4816], ["Zr", "4i", 0.1788, 0, 0.0145], ["Zr", "4i", 0.2983, 0, 0.6491], ["Zr", "4i", 0.4688, 0, 0.2281], ["Co", "4i", 0.3319, 0, 0.2619], ["Pt", "2a", 0, 0, 0]], "relaxed_in": "r²SCAN", "starting_structure": "a calculated one from the Alexandria database"}, "ground_state": {"method": "r²SCAN", "program": "dft", "energy_above_hull_meV_per_atom": 86}, "notes_on_the_results": {"notes": ["No lower state came from starting with parallel or opposed spins."]}}